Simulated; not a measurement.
{"formula": "Ag2Ta3TeS6", "space_group": "Amm2", "property": "plasma frequency and Fermi velocity", "method": {"name": "r²SCAN", "program": "The DFT code and BoltzTraP2 26.3.1", "known_error": "In our tests on 28 metals, its plasma frequencies missed the measured ones by 13% in the median and were mostly too high, most of all in the magnets Fe and FeSn, at 1.7 and 2.6 times the measured."}, "notes": ["BoltzTraP2 interpolated the bands from 172 irreducible k-points. The sums over the Fermi surface are at 300 K, without spin–orbit coupling. The plasma frequency is Drude's, unscreened. All electrons are taken to have one mean free path λ, which isn't calculated. Correlations that make electrons heavier are left out."], "values": {"plasma_frequency_eV": 2.16, "rms_fermi_velocity_1e5_m_per_s": 3.43, "resistivity_times_mean_free_path_1e-16_ohm_m2": 37.7, "lowest_plasma_frequency_eV": 1.77, "highest_plasma_frequency_eV": 2.33, "resistivity_times_mean_free_path_along_best_axis_1e-16_ohm_m2": 32.8, "resistivity_times_mean_free_path_along_worst_axis_1e-16_ohm_m2": 53.3}, "structure": {"cell": {"a": 8.273, "b": 9.919, "c": 5.74}, "sites": [["Ag", "4d", 0, 0.1746, 0], ["Ta", "2b", 0.5, 0, 0.0987], ["Ta", "4e", 0.5, 0.1691, 0.6068], ["Te", "2a", 0, 0, 0.4316], ["S", "4c", 0.3181, 0, 0.436], ["S", "8f", 0.309, 0.1668, 0.9381]], "relaxed_in": "r²SCAN", "starting_structure": "a calculated one, made by putting other elements into a structure from the Materials Project or the Crystallography Open Database and relaxing it with the learned potential PET-OMat"}, "ground_state": {"method": "r²SCAN", "program": "dft", "energy_above_hull_meV_per_atom": 0, "magnetic_order": "none"}, "notes_on_the_results": {"notes": ["The plasma frequency is 2.33 eV along c, 2.32 along b and 1.77 along a, with a root mean square of 2.16. On their own k-mesh, these sums have 0.30 states per eV and atom at the Fermi level.", "The resistivity times λ is 32.8 × 10⁻¹⁶ Ω m² along b, 33.0 along c and 53.3 along a, with a harmonic mean of 37.7.", "The remaining notes are on the crystal's structure and ground state.", "The ground state's Fermi level lies about 0.5 eV below a gap of about 0.5 eV, with 1 hole between them for every 12 atoms."]}, "run_times": {"this_property": ["r²SCAN single point with band energies, 3 runs (12 atoms, 192 k-points): from 11 s (bands at 63 k-points) to 35 s (bands at 320 k-points) on 16 vCPUs (AMD EPYC), summing to 69 s.", "BoltzTraP2, band interpolation and Boltzmann transport, 2 runs (12 atoms, 3 bands): 3 s (63 irreducible k-points) and 4 s (172 irreducible k-points) on 4 vCPUs (AMD EPYC).", "Together these used 19 vCPU-minutes."]}}